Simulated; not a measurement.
{"film": "amorphous In–Hf oxide (In:Hf = 5:1)", "defect": "one H in an oxygen vacancy", "method": "Plane-wave PAW DFT in our DFT code, at the one k-point (¼, ¼, ¼) and at the film's own fixed lattice. r²SCAN found the structures, with the middle of a smooth cutoff at 330 eV in the searches and then at 540 eV. HSE06, DD-PBE0 and HISS are single points at those structures, at 510 eV. DD-PBE0 has 1/ε∞ = 0.243 of exact exchange, by the film's calculated ε∞, and HISS is a double range-separated hybrid. An even number of electrons was relaxed without spin, and then tested for a lower magnetic state in r²SCAN, but in the hybrids only at saddles with a narrow gap. \"HSE06, relaxed\" is no single point, but has each structure converged again in HSE06. At each charge DFT relaxed starting structures about the site, and for a full shell that stayed there a learned potential proposed more. The lowest form at the site was taken, which needn't be the lowest in the cell. Where hops were searched, it then settled, step by step, into any lower minimum that it reaches with its electrons kept, either over less than 0.2 eV or, if that minimum is no hop away, by a way no higher than its lowest hop. Values are for the settled form unless they say otherwise. Only forms with the H on metal were searched, and a hydroxyl beside trapped electrons may lie lower, as one did by 1.1 eV in r²SCAN in a cell of amorphous SnO₂. Further electrons count as the defect's if a metal within 4.2 Å of the H has a good share of them, so their trap may be a new bond beside it. Some starts at −1 moved metals, an O or the H by 1 to 3 Å to make room for one, and how fast such a form arises is unknown. The learned potential followed up only the first round of those starts, and only where that gave a new or lower form. A formation energy has the Fermi level at the conduction edge, counts O from ½O₂ and H from ½H₂ at rest, and has Kumagai and Oba's correction for a charge's images. A level (q/q′) is the Fermi level at which those charges tie. Levels are counted from the same method's conduction edge in the perfect cell, with its atoms at rest, so a negative one is in the gap and a positive one in the band. A hop moves an O or H by over 1.5 Å to another site, or changes what an H is bonded to. It keeps any trapped electrons at every minimum and saddle on its way, and in r²SCAN has a barrier back of at least 0.15 eV. Its barrier is r²SCAN's highest saddle over the start, with no zero-point energy or correction for images. Where it has several, those within 0.1 eV of that one were tested too, and some lower ones, as where its prefactor is large. Its rate adds the waiting time over any of them that lengthens the wait by a quarter or more in some method. An untested one may still be the slowest. A rate is along that one way, and counts no time in any minimum but the start. A hop's end may fall further. A single hop may be undone, so these aren't the activation energies of diffusion. Rates are from harmonic transition-state theory with quantum modes and no thermal expansion, times Skodje and Truhlar's tunnelling factor for a parabolic barrier. A prefactor is one saddle's rate divided by exp(−barrier/kT), so it includes the zero-point energy, which the barrier leaves out. Every method's rate has r²SCAN's prefactor, in which any other mode within 15 cm⁻¹ of zero counts as 15. A site that has no such form, as one that traps nothing, has no value. A hop is a site's lowest of its sort in r²SCAN, even where the defect would sooner ionise. A site has no value where none of that sort was converged, and may have none where its search suggests a lower one, so those that have one needn't be typical. Nor has it one in a method in which the hop is shallow, with a filled level at its start or a counted saddle over the conduction edge or within 0.3 eV of it. Two sites of a cell that give the same values, as where they lead to one form, count once. Each quantity is over the sites that have it in all the methods shown, and a method that lacks over a fifth of its sites isn't shown. Sites are grouped by the metals about the vacant site, the hydroxyl's O or the hydride, and for a level about the O that was taken out.", "film's_making": "The film is modelled by 6 cubic and periodic cells of 155 atoms, with no surface and no hydrogen of their own. They're fully oxidised (In at +3, Hf at +4), so no cation dopes them, and they have no carriers. A learned potential cooled each from a melt, at 30 K/ps from 1,900 to 700 K, at no pressure. Its cations began mixed at random, and cells so small can't show whether they would separate. 5 more of this film's cells were dropped for beginning to crystallise. r²SCAN relaxed the cells to zero pressure, though a cube keeps a shear stress, mostly of 1 to 2 GPa, and aged them: it put a vacancy (neutral, and +2) or a proton at each O, or a hydride beside each metal atom, relaxed, undid that and relaxed again, and kept forms that were over 0.04 eV lower with no O–O or metal–metal bond. A wider search can still find lower ones. A sputtered or ALD film isn't made so, and its structure may differ.", "known_errors": {"levels": "A random sample of defects was repeated, across some tens of amorphous oxides of In or Sn with various other cations. At the same structures, 34 r²SCAN levels differed in VASP by 0.03 eV, and 70 formation energies by 0.05 (root mean squares; 2 and 4% of the gap). From each method's conduction edge, 136 levels lay on average 0.53 eV higher in r²SCAN than in the RPA with G₀W₀'s edge, and 0.38 higher in HSE06 (20 and 14% of G₀W₀'s gap). DD-PBE0's and HISS's differed from the RPA's by 2 and 4% of it (root mean squares), though their gaps are 19 and 23% wider. None of those was a one-electron level, or that of a hydroxyl's own search. The following tests are of the same methods in amorphous In–Ga–Zn oxides, and not in this film. At 34 sites r²SCAN's search was repeated with twice the effort and another seed. Of their 60 forms, 49 kept their energy within 0.05 eV. Seven came out lower, by up to 0.4 eV (about 30% of r²SCAN's gap), and four higher, by up to 0.75. Forms in five compositions were relaxed again in cells eight times as large, in r²SCAN at the lower cutoff and with no new search. Some bare vacancies then gave their electrons to the band, and fell by 0.4 to 1.5 eV (30% of r²SCAN's gap or more), so the small cell can hold forms that a film wouldn't. They were all three neutral ones whose filled level lay within 0.3 eV of the conduction edge, three of 13 from there to 0.7, and seven of nine at +1 within 0.6, but none of 13 deeper forms. With electrons kept at the defect, 39 levels moved by 0.05 eV (root mean square; 4% of that gap), and 81 formation energies by 0.06, but 20 others, in which more than five atoms move over 0.5 Å, by 0.18 (15%). Those tests were made before starts that rearrange the film were added at −1. With about twice the starts, that form's energy then stayed within 0.05 eV at 11 of 16 sites, fell at two, by up to 0.7 eV (about half of r²SCAN's gap), and rose at three, by up to 0.5. In cells eight times as large, 20 forms with two electrons trapped beside one H were relaxed again too. Five of the nine whose filled level lay over r²SCAN's conduction edge or within 0.3 eV of it gave them to the band, but none of 11 deeper ones. With their electrons kept, their levels moved by 0.05 eV (root mean square; 3% of r²SCAN's gap).", "hops": "A random sample of defects was repeated, across some tens of amorphous oxides of In or Sn with various other cations. At the same structures, 55 r²SCAN barriers differed in VASP by 0.04 eV (root mean square; 5% of their mean). Against the RPA at the same structures, 227 barriers differed by 14% of their mean in r²SCAN, 8% in HSE06, 7% in DD-PBE0 and 18% in HISS (root mean squares). On average r²SCAN's were 7% lower, and HISS's 7% higher. The following tests are of the same methods in amorphous In–Ga–Zn oxides, and not in this film. At 34 sites r²SCAN's search was repeated with twice the effort and another seed. Of their 50 lowest barriers, 37 stayed within 0.05 eV. The rest moved by a median of 24%, and three several-fold, mostly as the defect began in another form. At the full cutoff and with opposite finite differences, 12 hops' r²SCAN prefactors moved by 0.08 of a decade (root mean square; 20%), but the harmonic approximation itself wasn't tested. Converged again in cells eight times as large, in r²SCAN at the lower cutoff, 61 barriers moved by 0.10 eV (root mean square; 12% of their mean), and most where the defect rearranges the film widely. Nine more had saddles whose filled level lay over r²SCAN's conduction edge or within 0.3 eV of it, and at least four of those ionised. Even with their electrons kept at the defect, the nine fell by 25% on average (17% in HSE06 at those structures), and two by over 75%."}, "lab_check": {"levels": "Nothing that this method gives for defects in this film has been checked against measurements. Against six measured amorphous oxides with Sn or Mg, HSE06's gaps were on average 31% too narrow, and HISS's and DD-PBE0's 12 and 15% off (root mean squares). What follows is of the same method in oxides of In, Ga and Zn alone. We found no measured thermodynamic level or formation energy of this defect in an amorphous film, so those and their trends with composition are unchecked. In crystalline ZnO, r²SCAN makes H on an O site a shallow donor, as is observed. Five of hydrogen's harmonic wavenumbers in crystalline ZnO and In₂O₃ were 5.3% from measured ones in r²SCAN (root mean square, with the stretches' anharmonicity taken out), which just misses our bar of 5%. This defect's two were 8% low and 5% high. HSE06's gap of amorphous InGaZnO₄ is 21% under measured ones, and DD-PBE0's and HISS's are 8 to 9% over.", "hops": "Nothing that this method gives for defects in this film has been checked against measurements. Against six measured amorphous oxides with Sn or Mg, HSE06's gaps were on average 31% too narrow, and HISS's and DD-PBE0's 12 and 15% off (root mean squares). What follows is of the same method in oxides of In, Ga and Zn alone. We found no measured barrier or rate that is known to be this defect's, so these values are unchecked. Models of films' anneals and transistors' drift that were built on like calculations have missed their tests against measurements."}, "density_g/cm³": 7.47, "sites": "12 in 6 cells, each chosen at random, apart from its cell's others", "mean_gap_eV": {"r²SCAN": 1.59, "HSE06": 2.52, "DD-PBE0": 3.16, "HISS": 3.42, "HSE06, relaxed": 2.58}, "sites_that_trap_no_further_electrons_in_r²SCAN,_which_alone_searched_them": 0, "other_sites_by_their_stable_charge_at_the_conduction_edge,_before_any_hop": {"r²SCAN": {"+1": 12}, "HSE06": {"+1": 12}, "DD-PBE0": {"+1": 11, "−1": 1}, "HISS": {"+1": 10, "−1": 2}, "HSE06, relaxed": {"+1": 9}}, "sites_whose_lowest_way_out_found_in_r²SCAN_is_to_ionise,_by_charge": {"+1": 3}, "the level (+1/−1) from the conduction edge, in eV": {"sites": 12, "mean": {"r²SCAN": 0.81, "HSE06": 0.64, "DD-PBE0": 0.35, "HISS": 0.36}, "standard_deviation": {"r²SCAN": 0.26, "HSE06": 0.26, "DD-PBE0": 0.26, "HISS": 0.28}, "least": {"r²SCAN": 0.2, "HSE06": 0.11, "DD-PBE0": -0.19, "HISS": -0.14}, "most": {"r²SCAN": 1.15, "HSE06": 0.97, "DD-PBE0": 0.68, "HISS": 0.73}, "HSE06's_mean_by_the_metals": {"In3": "0.51 at 3 sites", "In4": "0.70 at 6 sites"}, "note": "At 6 of those 12 sites it rests on a form that is shallow in r²SCAN, with a filled level over the conduction edge or within 0.3 eV of it, and half or more of such forms ionised in a larger cell of an In–Ga–Zn oxide."}, "the level (+1/−1) from the conduction edge once each charge has made the most downhill of its lowest few hops, if any, in eV": {"sites": 10, "mean": {"r²SCAN": 0.88, "HSE06": 0.73, "DD-PBE0": 0.44, "HSE06, relaxed": 0.69}, "standard_deviation": {"r²SCAN": 0.31, "HSE06": 0.31, "DD-PBE0": 0.31, "HISS": 0.3, "HSE06, relaxed": 0.3}, "least": {"r²SCAN": 0.2, "HSE06": 0.11, "DD-PBE0": -0.19, "HISS": -0.14, "HSE06, relaxed": 0.08}, "most": {"r²SCAN": 1.29, "HSE06": 1.22, "DD-PBE0": 0.92, "HISS": 0.92, "HSE06, relaxed": 1.15}, "HSE06's_mean_by_the_metals": {"In3": "0.51 at 3 sites", "In4": "0.80 at 5 sites"}, "note": "At 4 of those 10 sites it rests on a form that is shallow in r²SCAN, with a filled level over the conduction edge or within 0.3 eV of it, and half or more of such forms ionised in a larger cell of an In–Ga–Zn oxide."}, "the formation energy at charge +1, in eV": {"sites": 10, "mean": {"r²SCAN": 3.06, "HSE06": 3.0, "DD-PBE0": 3.29, "HISS": 3.61, "HSE06, relaxed": 3.03}, "standard_deviation": {"r²SCAN": 0.38, "HSE06": 0.37, "DD-PBE0": 0.37, "HISS": 0.38, "HSE06, relaxed": 0.37}, "least": {"r²SCAN": 2.5, "HSE06": 2.5, "DD-PBE0": 2.8, "HISS": 3.01, "HSE06, relaxed": 2.53}, "most": {"r²SCAN": 3.74, "HSE06": 3.64, "DD-PBE0": 3.94, "HISS": 4.24, "HSE06, relaxed": 3.67}, "HSE06's_mean_by_the_metals": {"In3": "2.69 at 3 sites", "In4": "3.12 at 6 sites"}}, "the formation energy at charge −1, in eV": {"sites": 11, "mean": {"r²SCAN": 4.75, "HSE06": 4.36, "DD-PBE0": 4.07, "HISS": 4.41, "HSE06, relaxed": 4.31}, "standard_deviation": {"r²SCAN": 0.67, "HSE06": 0.64, "DD-PBE0": 0.65, "HISS": 0.67, "HSE06, relaxed": 0.63}, "least": {"r²SCAN": 3.03, "HSE06": 2.72, "DD-PBE0": 2.41, "HISS": 2.74, "HSE06, relaxed": 2.69}, "most": {"r²SCAN": 5.47, "HSE06": 5.03, "DD-PBE0": 4.75, "HISS": 5.07, "HSE06, relaxed": 4.99}, "HSE06's_mean_by_the_metals": {"In3": "3.72 at 3 sites", "In4": "4.58 at 5 sites"}, "note": "At 5 of those 11 sites it rests on a form that is shallow in r²SCAN, with a filled level over the conduction edge or within 0.3 eV of it, and half or more of such forms ionised in a larger cell of an In–Ga–Zn oxide."}, "the trapped electrons' Kohn–Sham level, where it's the highest filled one, at charge −1, from the conduction edge, in eV": {"sites": 11, "mean": {"r²SCAN": -0.32, "HSE06": -0.81, "DD-PBE0": -1.43, "HISS": -1.28, "HSE06, relaxed": -0.92}, "standard_deviation": {"r²SCAN": 0.36, "HSE06": 0.43, "DD-PBE0": 0.44, "HISS": 0.5, "HSE06, relaxed": 0.38}, "least": {"r²SCAN": -0.92, "HSE06": -1.54, "DD-PBE0": -2.17, "HISS": -2.13, "HSE06, relaxed": -1.56}, "most": {"r²SCAN": 0.16, "HSE06": -0.23, "DD-PBE0": -0.84, "HISS": -0.6, "HSE06, relaxed": -0.45}, "HSE06's_mean_by_the_metals": {"In3": "-1.02 at 3 sites", "In4": "-0.72 at 5 sites"}, "note": "It leaves out any site whose level is buried in the valence band in one of these methods, and so may be too shallow. At 5 of those 11 sites it rests on a form that is shallow in r²SCAN, with a filled level over the conduction edge or within 0.3 eV of it, and half or more of such forms ionised in a larger cell of an In–Ga–Zn oxide."}, "the energy of filling the same site's vacancy from H₂, from charge 0 to +1, for each H and with electrons at the conduction edge, in eV": {"sites": 9, "mean": {"r²SCAN": -0.46, "HSE06": -0.25, "DD-PBE0": 0.03, "HISS": -0.09, "HSE06, relaxed": -0.21}, "standard_deviation": {"r²SCAN": 0.4, "HSE06": 0.39, "DD-PBE0": 0.39, "HISS": 0.44, "HSE06, relaxed": 0.39}, "least": {"r²SCAN": -1.2, "HSE06": -0.99, "DD-PBE0": -0.7, "HISS": -0.86, "HSE06, relaxed": -0.93}, "most": {"r²SCAN": 0.24, "HSE06": 0.39, "DD-PBE0": 0.68, "HISS": 0.6, "HSE06, relaxed": 0.41}, "HSE06's_mean_by_the_metals": {"In3": "-0.29 at 3 sites", "In4": "-0.14 at 4 sites"}}, "the energy of filling the same site's vacancy from H₂, from charge +2 to +1, for each H and with electrons at the conduction edge, in eV": {"sites": 10, "mean": {"r²SCAN": 0.0, "HSE06": -0.12, "DD-PBE0": -0.41, "HISS": -0.55}, "standard_deviation": {"r²SCAN": 0.59, "HSE06": 0.58, "DD-PBE0": 0.59, "HISS": 0.61}, "least": {"r²SCAN": -1.0, "HSE06": -1.14, "DD-PBE0": -1.44, "HISS": -1.61}, "HSE06's_mean_by_the_metals": {"In3": "-0.32 at 3 sites", "In4": "-0.08 at 5 sites"}}, "the barrier of the lowest hop found at charge +1 (from H on metal to a hydroxyl), in eV": {"sites": 10, "mean": {"r²SCAN": 1.22, "HSE06": 1.23, "DD-PBE0": 1.23, "HISS": 1.43, "HSE06, relaxed": 1.23}, "standard_deviation": {"HISS": 0.36, "HSE06, relaxed": 0.34}, "least": {"r²SCAN": 0.59, "HSE06": 0.67, "DD-PBE0": 0.68, "HISS": 0.92, "HSE06, relaxed": 0.67}, "most": {"r²SCAN": 1.69, "HSE06": 1.76, "DD-PBE0": 1.77, "HISS": 2.1, "HSE06, relaxed": 1.78}, "HSE06's_mean_by_the_metals": {"In3": "1.10 at 3 sites", "In4": "1.30 at 6 sites"}, "note": "In r²SCAN the defect would probably ionise first at 3 of them."}, "log10 of the rate per second of the lowest hop found at charge +1 (from H on metal to a hydroxyl), at 100 °C": {"sites": 10, "mean": {"r²SCAN": -2.4, "HSE06": -2.5, "DD-PBE0": -2.6, "HISS": -5.2, "HSE06, relaxed": -2.5}, "standard_deviation": {"r²SCAN": 4.7, "HSE06": 4.6, "DD-PBE0": 4.6, "HISS": 4.9, "HSE06, relaxed": 4.7}}, "log10 of the rate per second of the lowest hop found at charge +1 (from H on metal to a hydroxyl), at 250 °C": {"sites": 10, "mean": {"r²SCAN": 1.9, "HSE06": 1.9, "DD-PBE0": 1.8, "HISS": -0.1, "HSE06, relaxed": 1.9}, "standard_deviation": {"r²SCAN": 3.4, "HSE06": 3.3, "DD-PBE0": 3.3, "HISS": 3.6, "HSE06, relaxed": 3.4}}, "log10 of the rate per second of the lowest hop found at charge +1 (from H on metal to a hydroxyl), at 400 °C": {"sites": 10, "mean": {"r²SCAN": 4.4, "HSE06": 4.4, "DD-PBE0": 4.3, "HISS": 2.9, "HSE06, relaxed": 4.4}, "standard_deviation": {"r²SCAN": 2.6, "HSE06": 2.6, "DD-PBE0": 2.6, "HISS": 2.8, "HSE06, relaxed": 2.7}}, "the barrier of the lowest hop found at charge +1 (H moves among the metals), in eV": {"sites": 9, "mean": {"r²SCAN": 1.18, "HSE06": 1.19, "DD-PBE0": 1.19, "HISS": 1.27}, "standard_deviation": {"r²SCAN": 0.44, "HSE06": 0.43, "DD-PBE0": 0.43, "HISS": 0.47}, "least": {"r²SCAN": 0.6, "HSE06": 0.62, "DD-PBE0": 0.63, "HISS": 0.68}, "most": {"r²SCAN": 1.85, "HSE06": 1.79, "DD-PBE0": 1.8, "HISS": 1.94}, "note": "In r²SCAN the defect would probably ionise first at 2 of them."}, "log10 of the rate per second of the lowest hop found at charge +1 (H moves among the metals), at 100 °C": {"sites": 9, "mean": {"r²SCAN": -3.6, "HSE06": -3.6, "DD-PBE0": -3.7, "HISS": -4.8}, "standard_deviation": {"r²SCAN": 6.0, "HSE06": 5.7, "DD-PBE0": 5.7, "HISS": 6.1}}, "log10 of the rate per second of the lowest hop found at charge +1 (H moves among the metals), at 250 °C": {"sites": 9, "mean": {"r²SCAN": 1.0, "HSE06": 1.0, "DD-PBE0": 1.0, "HISS": 0.2}, "standard_deviation": {"r²SCAN": 4.3, "HSE06": 4.1, "DD-PBE0": 4.1, "HISS": 4.3}}, "log10 of the rate per second of the lowest hop found at charge +1 (H moves among the metals), at 400 °C": {"sites": 9, "mean": {"r²SCAN": 3.6, "HSE06": 3.6, "DD-PBE0": 3.5, "HISS": 2.9}, "standard_deviation": {"r²SCAN": 3.4, "HSE06": 3.2, "DD-PBE0": 3.2, "HISS": 3.3}}}